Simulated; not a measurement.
{"formula": "Ba2ZnH6", "space_group": "Fm-3m", "property": "spin–orbit splittings at the band edges", "method": {"name": "r²SCAN with spin–orbit coupling", "program": "dft", "known_error": "In our tests on 11 semiconductors with no atom heavier than tellurium, r²SCAN's split-off energies were typically 5% under the measured ones (in Carrier and Wei, arXiv:cond-mat/0403409), while its gaps are usually too narrow, and its spin splittings have had only one test against measurement (Sakano et al., arXiv:1205.3005)."}, "notes": ["The bands, and so the gap, were made self-consistent with spin–orbit coupling, with no atom moved.", "The crystal has an inversion, which with time reversal keeps every level twofold, so no band's spins are split.", "The remaining notes are on the crystal's structure and ground state.", "The gap in r²SCAN is typically 20 to 30% too narrow, by our tests."], "structure": {"cell": {"a": 7.927}, "sites": [["Ba", "8c", 0.25, 0.25, 0.25], ["Zn", "4a", 0, 0, 0], ["H", "24e", 0.2291, 0, 0]], "relaxed_in": "r²SCAN", "starting_structure": "a calculated one from the Alexandria database"}, "values": {"r²SCAN_gap_without_the_coupling_eV": 2.18, "r²SCAN_gap_with_the_coupling_eV": 2.18, "valence_top_at": "X", "conduction_bottom_at": "Γ", "valence_spin_splitting_meV": 0, "valence_spin_splitting_coefficient_α_eV_Å": 0, "conduction_spin_splitting_meV": 0, "conduction_spin_splitting_coefficient_α_eV_Å": 0}, "ground_state": {"method": "r²SCAN", "program": "dft", "energy_above_hull_meV_per_atom": 38, "magnetic_order": "none"}, "notes_on_the_results": {"notes": ["Without the coupling, neither edge is a threefold level that lies clear of the other bands, so no split-off energy is given."]}, "run_times": {"this_property": ["r²SCAN+SOC single point with band energies (9 atoms, 4×4×4 k-mesh, with a search for the band edges over many further k-points): 4 s on 16 vCPUs (Intel Xeon)."]}}